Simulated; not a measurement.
{"formula": "SrZn(SeO4)2", "space_group": "R-3", "property": "infrared spectrum", "method": {"name": "r²SCAN, from the harmonic vibrations at Γ and the Born charges", "program": "dft", "known_error": "In our tests of r²SCAN on 200 measured infrared and Raman lines of 41 crystals, half of the frequencies were within 1.6% and nine in ten within 7%, soft ones worst, but no intensity was compared with a measurement."}, "notes": ["By symmetry, the optical modes are 5Ag + 5Eg, seen in Raman spectra alone; and 6Au + 6Eu, seen in infrared spectra alone.", "Only a few kinds of bond are examined in naming a mode's motion, so it may also stretch others.", "The lines are at their harmonic, transverse frequencies. Stability away from Γ wasn't calculated. Intensities are areas, averaged over directions and for a mole of the formula as it's written. A relative one has the largest as 100, and is null where symmetry forbids the line. Brackets give the direction of the field that is absorbed. Only the main shares of the kinetic energy are given.", "The remaining notes are on the crystal's structure and ground state.", "The gap in r²SCAN is typically 20 to 30% too narrow, by our tests."], "values": {"infrared_active_lines": 12, "strongest_line_cm-1": 853, "its_intensity_km_per_mol": 1906, "total_intensity_km_per_mol": 5011, "highest_polar_longitudinal_frequency_cm-1": 915, "lines": [{"frequency_cm-1": 79, "symmetry": "Eu (⊥ c)", "relative_intensity": 8, "raman_active": false, "kinetic_energy": "Sr 67%, O 20%"}, {"frequency_cm-1": 99, "symmetry": "Au (∥ c)", "relative_intensity": 8, "raman_active": false, "kinetic_energy": "Sr 75%"}, {"frequency_cm-1": 112, "symmetry": "Eu (⊥ c)", "relative_intensity": 6, "raman_active": false, "kinetic_energy": "O 77%", "motion": "turns SeO₄ groups"}, {"frequency_cm-1": 121, "symmetry": "Eg", "relative_intensity": null, "raman_active": true, "kinetic_energy": "Se 55%, O 45%", "motion": "shifts SeO₄ groups"}, {"frequency_cm-1": 156, "symmetry": "Ag", "relative_intensity": null, "raman_active": true, "kinetic_energy": "Se 66%, O 34%", "motion": "shifts SeO₄ groups"}, {"frequency_cm-1": 175, "symmetry": "Eu (⊥ c)", "relative_intensity": 20, "raman_active": false, "kinetic_energy": "Zn 67%, O 24%"}, {"frequency_cm-1": 178, "symmetry": "Au (∥ c)", "relative_intensity": 4, "raman_active": false, "kinetic_energy": "Zn 65%, O 27%"}, {"frequency_cm-1": 191, "symmetry": "Eg", "relative_intensity": null, "raman_active": true, "kinetic_energy": "O 97%", "motion": "turns SeO₄ groups"}, {"frequency_cm-1": 283, "symmetry": "Au (∥ c)", "relative_intensity": 0, "raman_active": false, "kinetic_energy": "O 74%, Zn 18%", "motion": "turns SeO₄ groups"}, {"frequency_cm-1": 296, "symmetry": "Ag", "relative_intensity": null, "raman_active": true, "kinetic_energy": "O 96%", "motion": "turns SeO₄ groups"}, {"frequency_cm-1": 334, "symmetry": "Eu (⊥ c)", "relative_intensity": 6, "raman_active": false, "kinetic_energy": "O 94%", "motion": "bends SeO₄ groups"}, {"frequency_cm-1": 363, "symmetry": "Eg", "relative_intensity": null, "raman_active": true, "kinetic_energy": "O 97%", "motion": "bends SeO₄ groups"}, {"frequency_cm-1": 390, "symmetry": "Au (∥ c)", "relative_intensity": 25, "raman_active": false, "kinetic_energy": "O 77%, Se 22%", "motion": "bends SeO₄ groups"}, {"frequency_cm-1": 434, "symmetry": "Eu (⊥ c)", "relative_intensity": 40, "raman_active": false, "kinetic_energy": "O 75%, Se 23%", "motion": "bends SeO₄ groups"}, {"frequency_cm-1": 435, "symmetry": "Ag", "relative_intensity": null, "raman_active": true, "kinetic_energy": "O 91%", "motion": "bends SeO₄ groups"}, {"frequency_cm-1": 436, "symmetry": "Eg", "relative_intensity": null, "raman_active": true, "kinetic_energy": "O 81%, Se 19%", "motion": "bends SeO₄ groups"}, {"frequency_cm-1": 833, "symmetry": "Au (∥ c)", "relative_intensity": 15, "raman_active": false, "kinetic_energy": "O 96%", "motion": "stretches Se–O"}, {"frequency_cm-1": 840, "symmetry": "Eg", "relative_intensity": null, "raman_active": true, "kinetic_energy": "O 79%, Se 21%", "motion": "stretches Se–O antisymmetrically"}, {"frequency_cm-1": 841, "symmetry": "Ag", "relative_intensity": null, "raman_active": true, "kinetic_energy": "O 100%", "motion": "stretches Se–O symmetrically"}, {"frequency_cm-1": 853, "symmetry": "Eu (⊥ c)", "relative_intensity": 100, "raman_active": false, "kinetic_energy": "O 80%, Se 20%", "motion": "stretches Se–O antisymmetrically"}, {"frequency_cm-1": 857, "symmetry": "Au (∥ c)", "relative_intensity": 30, "raman_active": false, "kinetic_energy": "O 85%, Se 15%", "motion": "stretches Se–O"}, {"frequency_cm-1": 895, "symmetry": "Ag", "relative_intensity": null, "raman_active": true, "kinetic_energy": "O 78%, Se 22%", "motion": "stretches Se–O antisymmetrically"}]}, "structure": {"cell": {"a": 4.951, "c": 21.732}, "sites": [["Sr", "3a", 0, 0, 0], ["Zn", "3b", 0, 0, 0.5], ["Se", "6c", 0, 0, 0.2451], ["O", "6c", 0, 0, 0.321], ["O", "18f", 0.0002, 0.3202, 0.2242]], "relaxed_in": "r²SCAN", "starting_structure": "a calculated one from the Alexandria database"}, "ground_state": {"method": "r²SCAN", "program": "dft", "energy_above_hull_meV_per_atom": 51, "magnetic_order": "none"}, "notes_on_the_results": {"notes": ["The Born charges, as means over directions and each element's atoms, are 2.56 for Sr, 2.64 for Zn, 3.40 for Se and −1.50 for O. A line's dipole needn't follow from the mean Born charges, since their principal values run from −2.21 to −1.01 for O."]}, "run_times": {"this_property": ["r²SCAN DFPT Γ-point phonons, permittivity and Born charges with their ground state (12 atoms, 81 k-points, further k-points of its own for the field's response): 28 s on 16 vCPUs (Intel Xeon)."]}}